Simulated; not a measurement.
{"formula": "Sc5NbRu6", "space_group": "Immm", "property": "Bader charges", "method": {"name": "r²SCAN, with Bader's analysis of the density", "program": "our DFT code", "known_error": "In our tests on over 100 crystals, our DFT code's and VASP's mean charges of an element differed by 0.01 e in the median, and by about 0.3 e at most, in perchlorates, where our DFT code's match a calculation with all the electrons."}, "notes": ["Sites are numbered by element in the order of the structure's list, and are given only where an element's atoms differ by 0.05 e or more.", "A Bader charge is not an oxidation state: in a salt it's usually smaller, and in an alloy it also counts how the atoms share the space.", "Our own script averages the atoms' charges, and gives any maximum of the density on a bond between two like atoms of a non-metal or metalloid to those atoms.", "Electrons between the atoms, as in an electride, count as an atom's unless the density has a maximum there."], "structure": {"cell": {"a": 4.507, "b": 6.381, "c": 13.482}, "sites": [["Sc", "2a", 0, 0, 0], ["Sc", "4i", 0, 0, 0.3313], ["Sc", "4j", 0.5, 0, 0.166], ["Nb", "2d", 0.5, 0, 0.5], ["Ru", "4h", 0, 0.2398, 0.5], ["Ru", "8l", 0, 0.2555, 0.1623]], "relaxed_in": "r²SCAN", "starting_structure": "a calculated one from the Alexandria database"}, "values": {"mean_charges_e": {"Sc": 1.49, "Nb": 1.13, "Ru": -1.43}, "charges_of_unlike_sites_e": {"Ru1": -1.35, "Ru2": -1.47}, "mean_basin_volumes_Å3": {"Sc": 9.9, "Nb": 13.6, "Ru": 21.8}}, "ground_state": {"method": "r²SCAN", "program": "our DFT code", "energy_above_hull_meV_per_atom": 0, "magnetic_order": "none"}, "run_times": {"this_property": ["Our DFT code, r²SCAN single point with Bader charges (12 atoms, 480 k-points): 14 s on 16 vCPUs (AMD EPYC)."]}}